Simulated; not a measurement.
{"formula": "C7H8O2S", "space_group": "P-1", "property": "orbital make-up of the electronic states", "method": {"name": "r²SCAN+rVV10, with Löwdin's projections of the states", "program": "our DFT code", "known_error": "In our tests on 61 crystals, our DFT code and VASP agreed within 0.05 eV on a centre and 1 point on a share nine times in ten, but another choice of orbitals often changes a share by 10 to 60% of itself, and typically moves a centre by 0.1 eV, or by 0.3 for an early metal's d and 0.7 for a metal's p."}, "notes": ["Our DFT code projects the states on free atoms' orbitals, made orthogonal by Löwdin's method, and our own script averages over energy, so counts and shares are approximate.", "A shell's centre is the mean energy of the middle 80% of its filled states, over all its element's atoms, and its marks are the means around their 10% and 90% points. Its count includes its share of the bonds, so a formally empty shell has one too.", "What a shell has below the lowest energy that is counted, as in the 2s bands of N, O and F, is left out, so its count can be short.", "Energies are from the valence-band top, and states are counted down to −12 eV. A shell may have gaps between its marks, so its centre is a mean and needn't be a level. Weight in a distant band can pull a mark far out, and the centre too.", "The shares of the highest filled and the lowest empty state are means over any states that are degenerate with them. Those within 0.3 eV can differ, since a flatter band nearby can outweigh that state.", "The rest of the states lies in shells that aren't named, such as most elements' outer s, or in no orbital, as between the atoms.", "The remaining notes are on the crystal's structure and ground state.", "In a crystal of molecules, the gap in r²SCAN+rVV10 was typically 35 to 45% narrower than by G₀W₀ in our tests."], "structure": {"cell": {"a": 7.462, "b": 7.532, "c": 7.836, "alpha": 61.42, "beta": 63.9, "gamma": 89.05}, "sites": [["C", "2i", 0.0115, 0.2708, 0.0064], ["C", "2i", 0.0465, 0.7486, 0.1383], ["C", "2i", 0.0488, 0.7695, 0.427], ["C", "2i", 0.0682, 0.2403, 0.6717], ["C", "2i", 0.2353, 0.3063, 0.9406], ["C", "2i", 0.2481, 0.765, 0.3121], ["C", "2i", 0.3656, 0.2109, 0.412], ["H", "2i", -0.0078, 0.7753, 0.5766], ["H", "2i", 0.257, 0.3544, 0.0422], ["H", "2i", 0.2837, 0.1616, 0.9674], ["H", "2i", 0.2842, 0.0663, 0.4508], ["H", "2i", 0.3304, 0.4242, 0.764], ["H", "2i", 0.37, 0.3443, 0.2655], ["H", "2i", 0.3688, 0.7683, 0.3523], ["H", "2i", 0.522, 0.2049, 0.3809], ["O", "2i", 0.1199, 0.7401, 0.8213], ["O", "2i", 0.267, 0.2372, 0.5993], ["S", "2i", 0.2981, 0.7534, 0.0839]], "relaxed_in": "r²SCAN+rVV10", "starting_structure": "a measured one from the Crystallography Open Database"}, "values": {"filled_shells": {"C 2p": {"electrons_per_atom": 2.7, "centre_eV": -5.13, "lower_mark_eV": -8.9, "upper_mark_eV": -1.3}, "H 1s": {"electrons_per_atom": 0.6, "centre_eV": -5.45, "lower_mark_eV": -8.9, "upper_mark_eV": -3.1}, "O 2p": {"electrons_per_atom": 4.4, "centre_eV": -3.91, "lower_mark_eV": -7.7, "upper_mark_eV": -0.6}, "S 3p": {"electrons_per_atom": 3.7, "centre_eV": -3.51, "lower_mark_eV": -7.0, "upper_mark_eV": -0.7}}, "shares_within_0.3_eV_of_the_valence_band_top_percent": {"C 2p": 55, "O 2p": 26, "S 3p": 15, "H 1s": 2, "the rest": 2}, "shares_within_0.3_eV_of_the_conduction_band_bottom_percent": {"C 2p": 65, "O 2p": 17, "S 3p": 11, "H 1s": 3, "the rest": 5}, "shares_of_the_highest_filled_state_percent": {"C 2p": 55, "O 2p": 23, "S 3p": 18, "H 1s": 2, "the rest": 2}, "shares_of_the_lowest_empty_state_percent": {"C 2p": 63, "O 2p": 19, "S 3p": 10, "H 1s": 3, "the rest": 5}}, "ground_state": {"method": "r²SCAN+rVV10", "program": "our DFT code", "energy_above_hull_meV_per_atom": 213, "magnetic_order": "none"}, "notes_on_the_results": {"notes": ["The remaining notes are on the crystal's structure and ground state.", "Its volume ends 9% smaller than in the measured structure from which it began. The calculation leaves out thermal and zero-point expansion."]}, "run_times": {"this_property": ["Our DFT code, r²SCAN+rVV10 single point with density of states (36 atoms, 80 k-points, 810-point k-mesh for the density of states): 73 s on 16 vCPUs (AMD EPYC)."]}}